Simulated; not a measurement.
{"title": "A matched pair for the selective deposition of Al₂O₃: AlMe₃, with no inhibitor, on TiN(100) and on SiO₂", "precursor": "AlMe₃ [trimethylaluminium]", "series": ["Selective deposition: AlMe₃ [trimethylaluminium], with no inhibitor, on two surfaces. The first is each member in turn, and the second is amorphous SiO₂ with 4.1 OH per nm²", "Selective deposition: each precursor, with no inhibitor, on two surfaces. The first is bare TiN(100), and the second is amorphous SiO₂ with 4.1 OH per nm²"], "method": "Plane-wave PAW DFT, on periodic slabs. Learned potentials quenched any glass and proposed the poses and paths, and r²SCAN+rVV10 refined the lowest, so it gives the structures, bond lengths and charges. The other functionals' energies are single points on those structures, with hybrids only where the slab has a gap. A lower pose or path may exist, and only a few sorts of first reaction were searched.", "known_errors": "Such calculations failed our test of whether they predict a measured selectivity. A kinetic rule, which we fixed beforehand, turned their energies into a call of growth on one surface, on the other, or with no selectivity. It was right for 22 of 50 published cases (44%), where always saying “no selectivity” is right for 25. Of the 25 selective cases it got 6 and had 3 backwards, and it called 9 of the other 25 selective. Where all the functionals agreed it was right for 19 of 38. On 24 further cases it got 11, as does that same guess. This tests the slabs, the energies and that rule together, and says nothing of any one energy's accuracy. The simpler comparisons of rates that are given here weren't tested themselves, and neither they nor the methods' agreement should be read as a forecast of whether or where a film grows. Each surface is one small, ideal patch, which is taken to stay as it is. A rate is that of the most reactive site that was found, however scarce, so a face with few such sites can seem as reactive as one with many. Steps, grain boundaries, dirt, later reactions, the precursor's decomposition in the gas and the growth of nuclei are left out, so a ratio of first steps' rates isn't a film's selectivity. This method's transition states missed our check against measurements: r²SCAN+rVV10 put 18 of 19, mostly of small molecules on silicon and metals, lower against the gas than experiments do, and was off by 0.38 eV on average (76% of their mean size, or 3.7 decades in a rate at 250 °C), and rev-vdW-DF2 by 0.30 eV (59%). A second check judged r²SCAN+rVV10's mean errors by pass marks that we fixed beforehand. Its measurements are mostly of small molecules, and its desorptions mostly of weakly bound ones, near 200 K. The 55 free-energy barriers to desorption from metals were 22% off, mostly too high, which passes, but is no better than guessing one value for all (rev-vdW-DF2 was 30% off, mostly too low, and misses). Without Au and Ag r²SCAN+rVV10's error is 32%, which would miss. The 31 on bare oxides and graphite were 18% off, which passes (rev-vdW-DF2 was 29% off, and misses). The 20 prefactors of desorption were 1.5 decades off, mostly too high, which only just passes, but is no better than guessing one value for all. The 16 free-energy barriers to a first reaction on metals were 26% off, mostly too low, which misses (rev-vdW-DF2 was 26% off, mostly too low, and misses). The 14 free-energy barriers to a layer's decomposition on metals were 51% off, mostly too high, which misses, and is no better than guessing one value for all (rev-vdW-DF2 was 50% off, and misses). The worst was four times too high, in a perfect layer that left its fragments no free site, and 3 more layers gave no value. The 10 chances that a precursor reacts at a collision were 4.2 decades off, too high in 8, which misses, and is no better than guessing one value for all (rev-vdW-DF2 was 4.0 decades off, too high in 8, and misses). About half of those references are our estimates from the dose that saturates a face, whereas the calculation is for its best site. The 12 chances that H₂ or CH₄ reacts at a collision with a metal were 1.6 decades off, too high in 12, which passes (rev-vdW-DF2 was 1.0 decades off, too high in 10, and passes). The 43 full layers' densities were 27% off, which misses. On metals the outcome was right for 42 of 43 molecules that react on heating, and 18 of 27 that leave whole, which misses. Another 5 of its slowest cases hadn't ended. No rate was checked for a precursor of Mo, Ru or Hf, on a native oxide, or for any precursor on a layer. The SiO₂ slab isn't in its lowest form. The values here count from the slab as it was prepared, unless they say otherwise.", "definitions": "Energies are electronic ones, in eV, with no zero-point term. A binding energy, a top and a reaction energy count from the surface and the molecule apart, and are negative where they lie lower. A reaction's top is its highest saddle, or what stands in for one, and its products may lie higher still. Its barrier is that top above the whole molecule's bound state, as it's given. No barrier was searched between that state and the gas or a path's start, so the desorption barrier is taken as the binding's size. A reaction's values are those of the site where its path was followed, and its product may lie lower at another. A table of the fastest reaction's rates takes each method's own fastest at each temperature. A star marks what is bound to the surface, and ·H a molecule or ligand that has taken up a hydrogen.", "rates": {"about": "Rates are by transition-state theory, from each named method's energies on r²SCAN+rVV10's structures, with a value for each temperature. The spread is the range of the methods' logarithms. rev-vdW-DF2 and optB88-vdW are close kin, so their agreement shows little. Gases are ideal, with their translation, rigid rotation, symmetry number and spin. Calculated vibrations are r²SCAN+rVV10's harmonic ones, of the whole molecule and of the surface's light atoms that it engages. A small imaginary one counts as real, and any under 50 cm⁻¹ is raised to that. Estimated vibrations come from a rule of ours, which turns a gas's rigid motions into soft vibrations and is fitted to calculated ones, so their prefactors are only typical ones. On 919 calculated states, most of them outside that fit, it misses the free energy's thermal part by 12% on average (about 13-fold in a rate at 280 °C), and by far more with bulky ligands, so it's shifted to match a like calculated state where there is one. Every site is taken to cover 0.2 nm², to match the calculated one, to ignore its neighbours and to trap each molecule that strikes it while it's empty. Desorption follows from that by detailed balance. “At once” marks a constant over kT/h, about 10¹³ s⁻¹, where this theory fails and no spread is given. A reaction's rate is how fast an unreacted site is converted for good, if that were its only reaction. A product can fall back until its by-product leaves, or until a further step uses it up, which is assumed to take a second. Only the time that a site spends unreacted is counted, so a rate can exceed that step's. An H atom that splits off an arriving molecule on a metal is assumed not to return. The rate includes the wait for a molecule, so it can't exceed the collisions, and methods that all reach that limit may still differ on the barrier. Tunnelling, other conformers and a weakly bound molecule's free gliding are left out, so the spread isn't the whole error. These are single steps on an ideal face, and not rates of growth.", "celsius": [150, 250, 350], "pressures_Pa": {"precursor": 10}}, "surfaces": {"TiN(100)": {"is": "bare TiN(100)", "work_function_eV": {"r²SCAN+rVV10": 2.79}}, "SiO₂": {"is": "amorphous SiO₂ with 4.1 OH per nm²", "note": "This is one patch of 1.5 nm² of one glass, whose sites differ from each other and from other patches'. It has strained small rings, and hollows about 5 Å deep.", "slab's_band_edges_from_the_vacuum_eV": {"r²SCAN+rVV10": {"highest_filled": -8.15, "lowest_empty": -1.93}, "HSE06-D3(BJ)": {"highest_filled": -9.09, "lowest_empty": -1.75}}}}, "precursor_on_the_clean_surfaces": {"TiN(100)": {"cell": "1.16 nm², 104 atoms before the gas, 3×3 k-points and 510 eV", "whole_molecule": {"held_by": "1 bond between its Al and the face's N and 2 bonds between its C and the face's Ti", "shortest_distances_Å": {"its Al to the face's N": 1.94, "its C to the face's Ti": 2.61}, "its_most_stretched_bond": "Al–C, by 3%", "bader_charge_of_the_bound_molecule_e": 0.03, "binding_energy_eV": {"r²SCAN+rVV10": -2.16, "rev-vdW-DF2": -1.8, "optB88-vdW": -1.9, "spread": "0.36 eV (17%)"}, "vibrations": "calculated", "desorption": {"log10_prefactor_per_second_at_250_C": 19.3, "log10_rate_constant_per_second": {"r²SCAN+rVV10": [-5.1, -0.4, 2.7], "rev-vdW-DF2": [-0.8, 3.0, 5.6], "optB88-vdW": [-2.1, 2.0, 4.8], "spread": [4.3, 3.4, 2.9]}}}, "fastest_reaction_by_r²SCAN+rVV10_at_250_C": {"equation": "AlMe₃ → C₃H₈Al* + H*, by C–H scission, on the face's metal atoms", "doubts": ["Some of these results are doubtful; see the notes after them."], "sort": "scission of one of its C–H bonds on the face's metal atoms", "lengths_at_its_top_Å": {"C–H, parting": 1.8}, "bader_charge_of_the_gas's_atoms_at_its_end_e": -0.87, "barrier_eV": {"r²SCAN+rVV10": 1.9, "rev-vdW-DF2": 1.9, "optB88-vdW": 1.89, "spread": "0.01 eV (1%)"}, "reaction_energy_eV": {"r²SCAN+rVV10": -1.03, "rev-vdW-DF2": -0.49, "optB88-vdW": -0.69, "spread": "0.54 eV (52%)"}, "vibrations": "calculated", "log10_prefactor_per_second_at_250_C": 12.8, "notes_on_the_results": {"doubts": ["By r²SCAN+rVV10 at 250 °C its H could return within a second, so its rate holds only if that H is carried off."]}}, "log10_rate_of_the_fastest_reaction_per_site_per_second": {"r²SCAN+rVV10": [-4.1, -1.4], "rev-vdW-DF2": [-4.1, -2.6], "optB88-vdW": [-4.0, -1.9]}, "other_reactions": [{"equation": "AlMe₃ → C₃H₈Al* + H*, by C–H scission, with the H going to the face's N", "doubts": ["Some of these results are doubtful; see the notes after them."], "r²SCAN+rVV10": {"reaction_energy_eV": -0.67}, "notes_on_the_results": {"doubts": ["At 250 °C its product mostly falls back.", "Its product is only a shoulder just past the saddle, and no settled form of it was found."]}}, {"equation": "AlMe₃ → AlMe₂* + Me*", "r²SCAN+rVV10": {"reaction_energy_eV": -0.98}, "notes_on_the_results": {"doubts": ["At 250 °C its product mostly falls back."]}}]}, "SiO₂": {"cell": "1.45 nm², 101 atoms before the gas, 1×1 k-points and 540 eV", "whole_molecule": {"held_by": "1 bond between its Al and the face's O", "shortest_distances_Å": {"its Al to the face's O": 1.99}, "bader_charge_of_the_bound_molecule_e": 0.03, "binding_energy_eV": {"r²SCAN+rVV10": -1.15, "rev-vdW-DF2": -0.95, "optB88-vdW": -1.08, "HSE06-D3(BJ)": -1.1, "ωB97M-V": -1.09, "spread": "0.20 eV (17%)"}, "vibrations": "calculated", "desorption": {"log10_prefactor_per_second_at_250_C": 18.2, "log10_rate_constant_per_second": {"r²SCAN+rVV10": [5.7, 8.1, 9.7], "rev-vdW-DF2": [8.0, 10.0, 11.3], "optB88-vdW": [6.4, 8.7, 10.2], "HSE06-D3(BJ)": [6.2, 8.5, 10.0], "ωB97M-V": [6.4, 8.6, 10.2], "spread": [2.3, 1.9, 1.6]}}}, "fastest_reaction_by_r²SCAN+rVV10_at_250_C": {"equation": "O–H* + AlMe₃ → O–AlMe₂* + CH₄", "sort": "exchange of its Me with the face's O–H", "lengths_at_its_top_Å": {"O–H, parting": 1.19, "Al–C, parting": 2.09, "H–C, forming": 1.46, "Al–O, forming": 2.98}, "barrier_eV": {"r²SCAN+rVV10": 0.24, "rev-vdW-DF2": 0.16, "optB88-vdW": 0.15, "HSE06-D3(BJ)": 0.22, "ωB97M-V": 0.37, "spread": "0.22 eV (92%)"}, "reaction_energy_with_the_by_product_in_the_gas_eV": {"r²SCAN+rVV10": -2.43, "rev-vdW-DF2": -2.33, "optB88-vdW": -2.48, "HSE06-D3(BJ)": -2.44, "ωB97M-V": -2.39, "spread": "0.15 eV (6%)"}, "the_same_with_the_product_settled_to_a_lower_form_which_the_rates_do_not_use_eV": {"r²SCAN+rVV10": -2.74, "rev-vdW-DF2": -2.54, "optB88-vdW": -2.68, "HSE06-D3(BJ)": -2.66, "ωB97M-V": -2.68, "spread": "0.20 eV (7%)"}, "desorption_barrier_of_the_by_product_eV": {"r²SCAN+rVV10": 0.21, "rev-vdW-DF2": 0.2, "optB88-vdW": 0.3, "HSE06-D3(BJ)": 0.24, "ωB97M-V": 0.22, "spread": "0.10 eV (48%)"}, "vibrations": "calculated", "log10_prefactor_per_second_at_250_C": 12.9}, "log10_rate_of_the_fastest_reaction_per_site_per_second": {"r²SCAN+rVV10": [4.5, 4.4, 4.4], "rev-vdW-DF2": [4.5, 4.4, 4.4], "optB88-vdW": [4.5, 4.4, 4.4], "HSE06-D3(BJ)": [4.5, 4.4, 4.4], "ωB97M-V": [4.5, 4.4, 4.3], "spread": [0.0, 0.0, 0.1]}, "other_reactions": [{"equation": "AlMe₃ → AlC₂H₆* + CH₃*", "r²SCAN+rVV10": {"reaction_energy_eV": -2.67}}]}}, "comparison": {"about": "These are calculated steps on ideal slabs, and no forecast of whether or where a film grows, even where the methods agree. A rule that we built on such steps called 22 of 50 published cases of selective deposition rightly (44%), where always saying “no selectivity” gets 25. What follows comes from the same states as the rates above. The precursor's uptake is how often an empty site gains it for at least a second. Where the bound molecule stays that long, every collision is assumed to count, less any that a calculated saddle before that state turns back. Otherwise it's the collisions times the chance of its likeliest reaction that leaves its central atom there. It has a range where a product can fall back or carry that atom off, or where the whole molecule, if it ignored its neighbours, would fill most sites but leaves within a second, as the further step that uses that state up takes a second or no time. Where r²SCAN+rVV10 has a by-product leave within that second, its calculated exit is the further step, and gives no range.", "log10_of_the_precursor's_uptake_on_TiN(100)_over_that_on_SiO₂": {"r²SCAN+rVV10": [0.0, 0.0, "-4.1 to 0.0"], "rev-vdW-DF2": [0.0, "-7.1 to 0.0", "-7.0 to -3.8"], "optB88-vdW": [0.0, "-6.0 to 0.0", "-6.1 to -3.3"], "spread": [0.0, 7.1, 3.8]}, "at_250_C": "By r²SCAN+rVV10, on TiN(100) the precursor binds by 2.2 eV and stays, and is assumed to be taken up at every collision, which is an upper limit, as any barrier on its way in is left out. On SiO₂ the precursor is taken up by reacting (O–H* + AlMe₃ → O–AlMe₂* + CH₄), at about 10^4 s⁻¹. Its calculated uptake is within tenfold on the two by r²SCAN+rVV10, but left undecided between the two by rev-vdW-DF2 and optB88-vdW. It's over 1 s⁻¹ on both by r²SCAN+rVV10."}, "run_times": {"about": "Measured hours of all the calculations that this pair draws on, most of which other records share. A card is a GPU.", "programs": ["dft", "dft", "PET-MAD-S 1.6.0", "simple-dftd3 1.7"], "r²SCAN+rVV10": {"core_hours": 409.97}, "rev-vdW-DF2": {"core_hours": 44.8}, "optB88-vdW": {"core_hours": 37.52}, "HSE06-D3(BJ)": {"core_hours": 0.72, "card_hours": 0.05}, "ωB97M-V": {"core_hours": 2.27, "card_hours": 0.08}, "searches, and other runs": {"core_hours": 150.9, "card_hours": 0.04}}}